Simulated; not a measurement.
{"formula": "RbH", "space_group": "Fm-3m", "property": "point defect", "of": {"defect": "Ca on Rb's site"}, "method": {"name": "HSE06 supercell at one k-point, with the atoms held where r²SCAN+rVV10 left them after a search in PBEsol, and corrected for its size", "program": "VASP 6.6.1, with our DFT code for the band gap and the permittivities, and pydefect 0.10.1 for the correction"}, "notes": ["Charges from +1 to −1 were calculated, in a supercell of 54 atoms whose images lie 12.6 Å apart. There, at one mean-value k-point, away from Γ, VASP relaxed ten defect structures with PBEsol, and then, with r²SCAN+rVV10, the best at each charge that the defect held. A relaxation stops, often at its first step in the second functional, once it is predicted to gain under 4 meV more in the first or 8 meV in the second, and that gain is counted. One that runs out of steps may have up to 50 meV left. The size correction (after Kumagai and Oba) uses a static permittivity of 7.2.", "Only the nearest neighbours are listed, so longer bonds may be left out.", "The remaining notes are on the crystal's structure and ground state.", "The gap in r²SCAN+rVV10 is typically 20 to 30% too narrow, by our tests."], "caution": "Some of these results are doubtful; see the notes after them.", "values": {"host_band_gap_eV": 3.9, "stable_charges": [1, 0], "transition_levels": [{"charges": "+1/0", "above_valence_band_eV": 3.77, "below_conduction_band_eV": 0.13, "kind": "shallow donor"}]}, "structure": {"cell": {"a": 5.948}, "sites": [["Rb", "4a", 0, 0, 0], ["H", "4b", 0.5, 0.5, 0.5]], "relaxed_in": "r²SCAN+rVV10", "starting_structure": "a measured one, of the deuterated compound, from the Crystallography Open Database"}, "ground_state": {"method": "r²SCAN+rVV10", "program": "our DFT code", "energy_above_hull_meV_per_atom": 0, "magnetic_order": "none"}, "notes_on_the_results": {"notes": ["VASP then ran HSE06 on two of the defect's structures and on the perfect cell, with the atoms held. Those are the states that were stable in r²SCAN or might become so, and the hybrid hasn't tested any other charge. The valence-band top is the perfect cell's highest level, moved by r²SCAN's step from its k-point to the true top, and the gap of 3.9 eV is HSE06's by our DFT code.", "As the Fermi level rises through the gap, the defect's charge goes from +1 to 0. (+1/0) is shallow: no deeper state of its electron was found, and a hydrogen-like model with a calculated band mass of 0.48 free-electron masses binds it by roughly 0.13 eV. No negative state was found to be stable in the gap.", "Counting from the valence-band top, the study from r²SCAN+rVV10's energies, in the same gap, has (+1/0) shallow, about 0.13 eV from the conduction-band bottom by a hydrogen-like model.", "At a charge of +1, it has 6 H at 2.40 Å, where Rb had 6 H at 2.97 Å.", "In HSE06 some of the charge is in a band at a charge of 0, so that state is left out.", "At a charge of −1 the extra electrons spread widely from each of the search's usual starting structures that settled in PBEsol, whose conduction band lies too low. So three distorted starting structures were relaxed again at a k-point where that band lies 0.61 eV higher. The lowest structure that kept those electrons localised was relaxed in r²SCAN+rVV10 at the usual k-point, but gave no such state there. A DX centre isn't ruled out.", "These further numbers aren't settled. A state at a charge of 0 isn't counted, since some of the charge is in a band. If it is counted, then by HSE06's own states, at +1 and 0, (+1/0) lies 0.25 eV below the conduction-band bottom. The energy of so spread an electron depends on the cell. At its one k-point, the perfect crystal's lowest empty level lies 0.23 eV above the conduction-band bottom, and the electron gains up to 0.09 eV by exchange with itself.", "A shallow level's depth isn't the hybrid's own, since the model takes its mass and permittivity from the study in r²SCAN. HSE06 often makes so wide a gap too narrow, by a few tenths of an eV or, in the widest, by over 2 eV, so levels may lie further from one edge or both than is given, and one just inside the true gap may be missed.", "The remaining notes are on the crystal's structure and ground state.", "Learned potentials relaxed some other structures of this formula and put them higher, and DFT didn't calculate them, so one may still be lower."], "on_the_method": {"known_error": "Twenty donors' levels were 0.13 eV from measured ones on average, but the eight deeper than 0.1 eV were 0.3 off and the worst 1.2."}}, "run_times": {"this_property": ["Our DFT code, r²SCAN single point, 2 runs (2 atoms): 3 s (6×6×6 k-mesh) and 4 s (9×9×9 k-mesh) on 4 vCPUs (AMD EPYC).", "Our DFT code, r²SCAN single point with band energies, 2 runs (2 atoms, 6×6×6 k-mesh): 4 s (bands at 47 k-points) and 4 s (bands at 3 k-points) on 4 vCPUs.", "Our DFT code, HSE06 single point with band energies (2 atoms, 5×5×5 k-mesh, bands at 1 k-point): 5 s on 16 vCPUs (AMD EPYC).", "Our DFT code, r²SCAN single point with band energies (2 atoms, 7×7×7 k-mesh, bands at 4 k-points): 4 s on 4 vCPUs (AMD EPYC).", "Our DFT code, r²SCAN DFPT Γ-point phonons, permittivity and Born charges with their ground state (2 atoms, 6×6×6 k-mesh, further k-points of its own for the field's response): 8 s on 4 vCPUs (AMD EPYC).", "pydefect, finite-size charge corrections, 11 runs: 2 to 4 s each on 4 vCPUs, summing to 27 s.", "Its runs, timed or not, include those on the perfect crystal, and the semilocal search for the defect's structures."]}}